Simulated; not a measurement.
{"formula": "Sr2NiPd3Sb4", "space_group": "P-4m2", "property": "plasma frequency and Fermi velocity", "method": {"name": "r²SCAN", "program": "The DFT code and BoltzTraP2 26.3.1", "known_error": "In our tests on 28 metals, its plasma frequencies missed the measured ones by 13% in the median and were mostly too high, most of all in the magnets Fe and FeSn, at 1.7 and 2.6 times the measured."}, "notes": ["BoltzTraP2 interpolated the bands from 1470 irreducible k-points. The sums over the Fermi surface are at 300 K, without spin–orbit coupling. The plasma frequency is Drude's, unscreened. All electrons are taken to have one mean free path λ, which isn't calculated. Correlations that make electrons heavier are left out."], "structure": {"cell": {"a": 4.618, "c": 10.748}, "sites": [["Sr", "2g", 0, 0.5, 0.2389], ["Ni", "1a", 0, 0, 0], ["Pd", "1b", 0.5, 0.5, 0], ["Pd", "2g", 0, 0.5, 0.6328], ["Sb", "1c", 0.5, 0.5, 0.5], ["Sb", "1d", 0, 0, 0.5], ["Sb", "2g", 0, 0.5, 0.8804]], "relaxed_in": "r²SCAN", "starting_structure": "a calculated one from the Alexandria database"}, "values": {"plasma_frequency_eV": 3.78, "rms_fermi_velocity_1e5_m_per_s": 5.02, "resistivity_times_mean_free_path_1e-16_ohm_m2": 19.0, "lowest_plasma_frequency_eV": 2.12, "highest_plasma_frequency_eV": 4.38, "resistivity_times_mean_free_path_along_best_axis_1e-16_ohm_m2": 14.6, "resistivity_times_mean_free_path_along_worst_axis_1e-16_ohm_m2": 47.8}, "ground_state": {"method": "r²SCAN", "program": "dft", "energy_above_hull_meV_per_atom": 26, "magnetic_order": "none"}, "notes_on_the_results": {"notes": ["The plasma frequency is 4.38 eV in the ab plane and 2.12 along c, with a root mean square of 3.78. On their own k-mesh, these sums have 0.50 states per eV and atom at the Fermi level.", "The resistivity times λ is 14.6 × 10⁻¹⁶ Ω m² in the ab plane and 47.8 along c, with a harmonic mean of 19.0."]}, "run_times": {"this_property": ["r²SCAN single point with band energies (10 atoms, 196 k-points, bands at 40 k-points): 27 s on 4 vCPUs (AMD EPYC).", "r²SCAN single point with band energies, 9 runs (10 atoms, 196 k-points): from 18 s (bands at 98 k-points) to 46 s (bands at 320 k-points) on 16 vCPUs (AMD EPYC), summing to 5.0 min.", "BoltzTraP2, band interpolation and Boltzmann transport, 5 runs (10 atoms, 5 bands): from 4 s (40 irreducible k-points) to 18 s (1,470 irreducible k-points) on 4 vCPUs (AMD EPYC), summing to 38 s.", "Together these used 84 vCPU-minutes."]}}